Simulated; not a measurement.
{"formula": "Pb5O4(SO4)", "space_group": "P2_1/c", "property": "point defect", "of": {"defect": "O vacancy", "site": ["O", "4e", 0.1422, 0.668, 0.2107]}, "method": {"name": "DD-RSH-CAM supercell at one k-point, with the atoms held where r²SCAN left them after a search in PBEsol, and corrected for its size", "program": "VASP 6.6.1, with our DFT code for the band gap and the permittivities, and pydefect 0.10.1 for the correction", "known_error": "Seven anion vacancies' levels were 0.2 eV from measured ones on average."}, "notes": ["In our tests on nine oxides of Zn, Cd or main-group metals, DD-RSH-CAM's gap was always wider than the measured one, by 0.7 eV on average. So this gap may be too wide, and levels may lie nearer one edge or both than is given.", "The remaining notes are on the crystal's structure and ground state.", "The gap in r²SCAN is typically 20 to 30% too narrow, by our tests.", "With spin–orbit coupling a gap in r²SCAN is usually too narrow, so it needn't be nearer the real one than the gap without."], "caution": "Some of these results are doubtful; see the notes after them.", "values": {"host_band_gap_eV": 4.26, "stable_charges": [2, 0], "further_charges_may_be_stable": true, "transition_levels": [{"charges": "+2/0", "above_valence_band_eV": 2.78, "below_conduction_band_eV": 1.48}]}, "structure": {"cell": {"a": 7.324, "b": 11.988, "c": 11.62, "beta": 91.23}, "sites": [["Pb", "4e", 0.1039, 0.2382, 0.3824], ["Pb", "4e", 0.1226, 0.5901, 0.8925], ["Pb", "4e", 0.1363, 0.5856, 0.3804], ["Pb", "4e", 0.3764, 0.7484, 0.6184], ["Pb", "4e", 0.3772, 0.0618, 0.6156], ["S", "4e", 0.3579, 0.0988, 0.1527], ["O", "4e", 0.1331, 0.7325, 0.4929], ["O", "4e", 0.1319, 0.0841, 0.4902], ["O", "4e", 0.1422, 0.668, 0.2107], ["O", "4e", 0.2025, 0.1757, 0.1259], ["O", "4e", 0.3244, -0.0104, 0.0993], ["O", "4e", 0.3741, 0.0863, 0.2808], ["O", "4e", 0.3904, 0.5946, 0.005], ["O", "4e", 0.4709, 0.6514, 0.3887]], "relaxed_in": "r²SCAN", "starting_structure": "a measured one from the Crystallography Open Database"}, "ground_state": {"method": "r²SCAN", "program": "our DFT code", "energy_above_hull_meV_per_atom": 0, "magnetic_order": "none"}, "notes_on_the_results": {"notes": ["Charges from +2 to 0 were calculated, in a supercell of 112 atoms whose images lie 13.6 Å apart. There, at one mean-value k-point, away from Γ, VASP relaxed nine defect structures with PBEsol, and then, with r²SCAN, the best at each charge that the defect held. A relaxation stops, often at its first step in the second functional, once it is predicted to gain under 4 meV more in the first or 8 meV in the second, and that gain is counted. One that runs out of steps may have up to 50 meV left. The size correction (after Kumagai and Oba) uses a static permittivity of 14 to 22 by axis. Of three sites it is on the one that is lowest at a charge of +2, by 2.15 and 2.16 eV in PBEsol. Its other charges were started only there, and on another site its levels may differ. Of the eight sites that O has, only three were calculated.", "VASP then ran DD-RSH-CAM on three of the defect's structures and on the perfect cell, with the atoms held. Those are the states that were stable in r²SCAN or might become so, and the hybrid hasn't tested any other charge. The valence-band top is the perfect cell's highest level, moved by r²SCAN's step from its k-point to the true top, and the gap of 4.3 eV is DD-RSH-CAM's by our DFT code. These values leave out spin–orbit coupling, which narrows the ground state's gap by 0.13 eV. DD-RSH-CAM's share of exact exchange falls from 100% at short range to 22% at long range, which is the inverse of the crystal's electronic permittivity, and is half way between at 0.4 Å.", "As the Fermi level rises through the gap, the defect's charge goes from +2 to 0. (+2/0) lies 2.78 eV above the valence-band top and 1.48 eV below the conduction-band bottom. It takes more than one electron at once, but there the charge +1 lies 0.09 eV higher, so near that a negative U isn't shown. No negative state was found to be stable in the gap.", "Counting from the valence-band top, the study from r²SCAN's energies, in HSE06's gap of 3.4 eV, has (+2/0) at 2.15 eV. That puts (+2/0) 1.30 eV below HSE06's conduction-band bottom.", "At a charge of +2, its 3 nearest Pb (at first 2.21 to 2.28 Å away) move about 0.45 Å outwards. At a charge of 0, its 3 nearest Pb (at first 2.21 to 2.28 Å away) move about 0.15 Å inwards.", "No run was made at a negative charge, since the search stops where PBEsol shows no level of the defect's own for more electrons, so such a state isn't ruled out.", "The remaining notes are on the crystal's structure and ground state.", "The ground state's band edges weren't searched for again with spin–orbit coupling, so its gap with that may be too wide."]}, "run_times": {"this_property": ["Our DFT code, r²SCAN DFPT permittivity and Born charges with their ground state (56 atoms, 16 k-points, further k-points of its own for the field's response): 1.9 min on 16 vCPUs (Intel Xeon).", "Our DFT code, RPA@r²SCAN dielectric matrix at one q-point with its ground state (56 atoms, 2 k-points, 4,255 empty bands, 100 eV screening cutoff): 13 min on 16 vCPUs (Intel Xeon).", "Our DFT code, DD-RSH-CAM single point (56 atoms, 6 k-points): 3.2 min on 32 vCPUs (AMD EPYC).", "Our DFT code, DD-RSH-CAM's screened stand-in single point with band energies (56 atoms, 6 k-points, bands at 1 k-point): 6.0 min on 32 vCPUs (Intel Xeon).", "Our DFT code, r²SCAN single point, 2 runs (56 atoms): 18 s (8 k-points) and 55 s (40 k-points) on 16 vCPUs (Intel Xeon).", "Our DFT code, HSE06 single point with band energies (56 atoms, 6 k-points, bands at 1 k-point): 5.1 min on 32 vCPUs (Intel Xeon).", "Our DFT code, r²SCAN single point with band energies (56 atoms, 24 k-points, bands at 4 k-points): 36 s on 16 vCPUs (Intel Xeon).", "Our DFT code, r²SCAN DFPT Γ-point phonons, permittivity and Born charges with their ground state (56 atoms, 16 k-points, further k-points of its own for the field's response): 11 min on 16 vCPUs (Intel Xeon).", "pydefect, finite-size charge corrections, 10 runs: 2 to 3 s each on 4 vCPUs (AMD EPYC), summing to 28 s.", "Its runs, timed or not, include those on the perfect crystal, and the semilocal search for the defect's structures."]}}